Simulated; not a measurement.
{"title": "The residual resistivity of Ta2N (anti-CdI2 type) with B on sites of N, 12.1 for each 100 of all its sites, which is 36% of its N sites", "composition, at.%": {"Ta": 66.7, "N": 21.2, "B": 12.1}, "the perfect crystal": "Ta2N (anti-CdI2 type), P-3m1 (164)", "series": ["The residual resistivity of Ta2N (anti-CdI2 type) with B on sites of N", "The residual resistivity of Ta2N (anti-CdI2 type) with defects, about 12 for each 100 of all the crystal's sites", "The residual resistivity of nitrides with B on sites of N, about 12 for each 100 of all the crystal's sites"], "method": "The Kubo–Greenwood formula, summed by our own script on the levels and velocities of plane-wave PAW DFT in VASP 6.6.1, in r²SCAN, PBEsol and LDA, all on structures that PBEsol relaxed at 520 eV on 2×2×2 k-points. Each method has one self-consistent run on each cell, on 8 other inequivalent k-points, at 400 eV, with a Gaussian smearing of 0.1 eV and the PBE PAW datasets B, N and Ta. The runs have no spin, and no moments were tried. A periodic cell conducts perfectly by itself, so each one's conductivity, as a mean over directions, was summed with an added scattering rate η of 0.1 to 0.5 eV (a Lorentzian's half width), and fitted to 1/(ρ + aη) + cη. The result is the cells' mean ρ, and the extrapolation is our own. The atoms are at rest, so it leaves out phonons, as well as grain boundaries, surfaces, spin–orbit coupling and localisation beyond the cell.", "structures found by": "Three supercells of different shapes each had 132 Ta and 66 N sites. In each, 24 random N atoms were replaced by B. Each cell was shaken and relaxed on the learned potential PET-MAD, and PBEsol then relaxed its atoms and its cell. The disorder is frozen in, and wasn't annealed. We didn't calculate whether the crystal would hold so much, or would hold it in this form, so a real film may instead have other defects, clusters or a second phase.", "our tests": "We compared about 680 of our results with about 3 defects for each 100 sites, in PBEsol, with the dilute limit by another method and program, which they needn't match exactly. In hosts with ample carriers, about 530 defects with no spin gave a median of 0.99 times that limit, with four fifths between 0.78 and 1.22 times, and all between 0.3 and 2.5. Another 70 weak scatterers, whose limit is under 5 µΩ·cm, gave 0.8 to 2.3 times, and 34 that were run with spin 0.2 to 1.9. In semimetals and other hosts with few carriers, 46 gave 0.1 to 3.3 times. That leaves out the cases that we call unresolved and ten whose guests lay in another place, and no larger amount was compared. The functionals share these errors, so their spread is no bound on them.", "lab check": "This method narrowly passed its lab check on crystals. r²SCAN (or PBEsol, for three with moments) was off by a factor of 1.32 on average, where our limit for passing is 1.35, against the measured residual resistivities of 21 crystals with 2 to 26% of vacancies or solutes. It gave 0.6 to 1.3 times the measured value, but 3.5 times for one nitride whose perfect crystal is unstable. It put in the right order all ten pairs that differ only in amount, and whose measured values differ by over 20%. None had interstitials or exchanged atoms, and none was of NiAl, TiN, Ru, Mo, Rh or Ir.", "results": {"r²SCAN": {"the residual resistivity, in µΩ·cm": 25.7, "the same from each cell alone, µΩ·cm": [21.5, 23.5, 32.0], "the same from η of 0.2 to 0.6 eV, µΩ·cm": 30.7, "the same for the perfect crystal, which should give zero, µΩ·cm": 1.1, "states at the Fermi level, per eV and atom": 0.33, "the perfect crystal's states there": 0.37}, "PBEsol": {"the residual resistivity, in µΩ·cm": 29.7, "the same from each cell alone, µΩ·cm": [23.0, 29.4, 36.8], "the same from η of 0.2 to 0.6 eV, µΩ·cm": 35.5, "the same for the perfect crystal, which should give zero, µΩ·cm": 1.0, "states at the Fermi level, per eV and atom": 0.34, "the perfect crystal's states there": 0.37}, "LDA": {"the residual resistivity, in µΩ·cm": 30.2, "the same from each cell alone, µΩ·cm": [22.9, 29.9, 37.7], "the same from η of 0.2 to 0.6 eV, µΩ·cm": 36.1, "the same for the perfect crystal, which should give zero, µΩ·cm": 1.0, "states at the Fermi level, per eV and atom": 0.34, "the perfect crystal's states there": 0.38}}, "the methods' range, as % of their mean": 16, "the resistivity over the number of defects for each 100 of all the sites, µΩ·cm": {"r²SCAN": 2.1, "PBEsol": 2.5, "LDA": 2.5}, "the relaxed cells, in PBEsol": {"density, g/cm³": 15.3, "the perfect crystal's density, g/cm³": 15.8, "swelling over the perfect crystal with as many sites, % by volume (unsure by 0.5 points or more)": 2.8, "the largest principal strain of any cell against the perfect crystal, at equal volumes, % (unsure by up to 2 points)": 0.8, "rms move of the atoms from their sites, Å": 0.03, "shortest and typical distance from an atom of the first element to the nearest of the second, Å": {"B–B": [3.09, 3.1], "B–N": [3.08, 3.09], "B–Ta": [2.18, 2.2], "N–N": [3.07, 3.09], "N–Ta": [2.15, 2.16], "Ta–Ta": [2.92, 2.97]}}, "the first cell": {"vectors, Å": [[6.199, -5.364, 9.786], [9.304, 10.733, -0.001], [-7.744, 8.041, 9.781]], "atoms, Å": [["B", -1.54, 2.68, 4.88], ["B", -1.54, 2.67, 9.78], ["B", -3.1, 5.37, 14.68], ["B", -4.65, 8.04, 9.78], ["B", 4.65, -2.68, 9.79], ["B", 0.01, 5.37, 4.87], ["B", 0.0, 5.37, 9.78], ["B", 0.01, 5.36, 14.68], ["B", 7.75, -2.68, 9.79], ["B", 4.65, 2.68, 4.89], ["B", 4.65, 2.69, 14.67], ["B", 3.11, 5.36, 9.79], ["B", 1.56, 8.06, 9.79], ["B", 0.0, 10.73, 9.79], ["B", 6.2, 5.36, 4.88], ["B", 6.21, 5.35, 9.79], ["B", 1.55, 13.42, 9.79], ["B", 9.31, 5.35, 9.78], ["B", 7.76, 8.04, 9.78], ["B", 7.76, 8.05, 14.67], ["B", 6.2, 10.72, 9.78], ["B", 6.2, 10.73, 14.69], ["B", 4.65, 13.41, 9.79], ["B", 12.4, 5.36, 9.79], ["N", 6.2, -5.36, 9.79], ["N", -1.56, 2.68, 14.69], ["N", -3.1, 5.36, 9.78], ["N", 3.1, 0.0, 4.9], ["N", 3.1, 0.0, 9.78], ["N", 3.11, 0.0, 14.67], ["N", 1.56, 2.68, 4.89], ["N", 1.55, 2.67, 9.79], ["N", 1.55, 2.67, 14.68], ["N", -1.54, 8.05, 9.79], ["N", -1.55, 8.04, 14.68], ["N", -3.1, 10.72, 9.78], ["N", 6.21, 0.0, 9.78], ["N", 4.65, 2.68, 9.79], ["N", 3.11, 5.37, 4.88], ["N", 3.11, 5.36, 14.68], ["N", 1.55, 8.04, 4.88], ["N", 1.55, 8.04, 14.68], ["N", -1.55, 13.41, 9.78], ["N", 9.3, 0.01, 9.78], ["N", 7.74, 2.68, 4.9], ["N", 7.76, 2.68, 9.78], ["N", 6.21, 5.36, 14.68], ["N", 4.66, 8.04, 4.88], ["N", 4.66, 8.05, 9.78], ["N", 4.66, 8.05, 14.68], ["N", 3.1, 10.72, 4.89], ["N", 3.1, 10.73, 9.78], ["N", 3.1, 10.73, 14.68], ["N", 0.01, 16.1, 9.78], ["N", 10.86, 2.68, 9.79], ["N", 9.3, 5.37, 4.89], ["N", 7.76, 8.04, 4.88], ["N", 6.21, 10.72, 4.89], ["N", 4.66, 13.41, 4.88], ["N", 4.65, 13.41, 14.68], ["N", 3.11, 16.1, 9.78], ["N", 10.86, 8.06, 4.89], ["N", 10.86, 8.05, 9.78], ["N", 9.3, 10.73, 4.89], ["N", 9.31, 10.72, 9.78], ["N", 9.31, 10.73, 14.68], ["Ta", 0.0, 1.76, 1.27], ["Ta", 1.55, 0.89, 3.66], ["Ta", -1.56, 4.5, 6.15], ["Ta", 0.05, 3.56, 8.51], ["Ta", -1.58, 4.47, 11.05], ["Ta", -0.02, 3.55, 13.44], ["Ta", -1.55, 4.46, 15.94], ["Ta", -0.01, 3.56, 18.29], ["Ta", -3.08, 7.14, 11.03], ["Ta", -1.54, 6.27, 13.41], ["Ta", 4.65, -0.86, 6.15], ["Ta", 6.2, -1.74, 8.52], ["Ta", -4.62, 9.85, 11.06], ["Ta", 4.64, 0.86, 3.65], ["Ta", 4.66, -0.87, 11.02], ["Ta", 0.03, 3.56, 3.61], ["Ta", 3.09, 1.76, 6.15], ["Ta", 4.65, 0.88, 8.55], ["Ta", 3.1, 1.79, 11.02], ["Ta", 4.63, 0.88, 13.39], ["Ta", 3.09, 1.78, 15.93], ["Ta", -1.57, 6.27, 8.54], ["Ta", 1.58, 4.44, 6.11], ["Ta", 3.12, 3.54, 8.54], ["Ta", 1.54, 4.45, 11.06], ["Ta", 3.07, 3.59, 13.43], ["Ta", 1.59, 4.45, 15.92], ["Ta", -3.09, 8.96, 8.53], ["Ta", 0.03, 7.17, 6.15], ["Ta", 1.57, 6.25, 8.47], ["Ta", 0.01, 7.18, 11.06], ["Ta", 1.58, 6.28, 13.44], ["Ta", 0.01, 7.17, 15.93], ["Ta", 1.58, 6.26, 18.31], ["Ta", -1.57, 9.82, 11.04], ["Ta", 0.01, 8.93, 13.45], ["Ta", 6.22, 1.79, 6.16], ["Ta", 7.76, 0.88, 8.54], ["Ta", 4.64, 4.48, 1.23], ["Ta", 6.21, 3.55, 3.61], ["Ta", 7.75, -0.86, 11.02], ["Ta", 3.1, 3.6, 3.64], ["Ta", 6.21, 1.8, 11.01], ["Ta", 1.57, 6.29, 3.62], ["Ta", 4.64, 4.49, 6.16], ["Ta", 6.21, 3.55, 8.54], ["Ta", 4.65, 4.42, 11.07], ["Ta", 6.22, 3.57, 13.43], ["Ta", 4.66, 4.5, 15.93], ["Ta", -0.02, 8.93, 8.51], ["Ta", 3.12, 7.16, 6.11], ["Ta", 4.66, 6.28, 8.51], ["Ta", 3.13, 7.15, 11.07], ["Ta", 4.67, 6.24, 13.46], ["Ta", 3.09, 7.16, 15.91], ["Ta", -1.56, 11.65, 8.53], ["Ta", 1.56, 9.84, 6.12], ["Ta", 3.11, 8.95, 8.51], ["Ta", 1.56, 9.87, 11.08], ["Ta", 3.11, 8.95, 13.45], ["Ta", 1.56, 9.83, 15.92], ["Ta", 3.1, 8.93, 18.33], ["Ta", -0.03, 12.55, 11.06], ["Ta", 1.54, 11.63, 13.46], ["Ta", 6.22, 7.16, 1.24], ["Ta", 7.78, 6.28, 3.64], ["Ta", 9.31, 1.79, 11.02], ["Ta", 4.65, 6.26, 3.61], ["Ta", 7.76, 4.46, 6.13], ["Ta", 9.31, 3.54, 8.53], ["Ta", 7.77, 4.44, 11.06], ["Ta", 3.13, 8.94, 3.66], ["Ta", 6.21, 7.18, 6.11], ["Ta", 7.76, 6.24, 8.47], ["Ta", 6.2, 7.16, 11.06], ["Ta", 7.77, 6.23, 13.44], ["Ta", 6.19, 7.16, 15.93], ["Ta", 1.57, 11.61, 8.51], ["Ta", 4.66, 9.83, 6.11], ["Ta", 6.19, 8.92, 8.5], ["Ta", 4.64, 9.83, 11.03], ["Ta", 6.18, 8.93, 13.41], ["Ta", 4.63, 9.82, 15.93], ["Ta", -0.02, 14.31, 8.54], ["Ta", 3.12, 12.5, 6.13], ["Ta", 4.64, 11.62, 8.51], ["Ta", 3.09, 12.51, 11.07], ["Ta", 4.62, 11.62, 13.44], ["Ta", 3.1, 12.51, 15.91], ["Ta", 12.39, 3.56, 8.53], ["Ta", 1.57, 15.23, 11.04], ["Ta", 3.11, 14.32, 13.44], ["Ta", 7.77, 9.82, 1.26], ["Ta", 9.31, 8.94, 3.66], ["Ta", 10.87, 4.43, 11.07], ["Ta", 6.21, 8.92, 3.65], ["Ta", 9.29, 7.16, 6.11], ["Ta", 10.86, 6.29, 8.51], ["Ta", 9.33, 7.15, 11.06], ["Ta", 4.66, 11.62, 3.67], ["Ta", 7.76, 9.85, 6.11], ["Ta", 9.32, 8.94, 8.51], ["Ta", 7.79, 9.86, 11.04], ["Ta", 9.32, 8.96, 13.42], ["Ta", 7.77, 9.85, 15.96], ["Ta", 3.1, 14.33, 8.51], ["Ta", 6.2, 12.5, 6.13], ["Ta", 7.77, 11.6, 8.5], ["Ta", 6.2, 12.51, 11.1], ["Ta", 7.78, 11.61, 13.45], ["Ta", 6.19, 12.54, 15.94], ["Ta", 7.74, 11.62, 18.33], ["Ta", 4.66, 15.18, 6.11], ["Ta", -3.09, 3.58, 8.5], ["Ta", 4.65, 15.23, 11.04], ["Ta", 6.2, 14.28, 13.44], ["Ta", 12.37, 7.17, 6.14], ["Ta", 13.97, 6.26, 8.52], ["Ta", -6.21, 7.16, 11.04], ["Ta", -4.68, 6.26, 13.42], ["Ta", 12.38, 7.16, 11.06], ["Ta", 7.75, 11.58, 3.65], ["Ta", 1.55, -0.9, 6.13], ["Ta", 3.09, -1.77, 8.53], ["Ta", 10.88, 9.85, 11.02], ["Ta", 3.09, -1.78, 13.42], ["Ta", 0.02, 1.78, 6.13], ["Ta", 1.56, 0.88, 8.54], ["Ta", 0.02, 1.77, 11.04], ["Ta", 1.56, 0.9, 13.43], ["Ta", 0.0, 1.78, 15.92], ["Ta", -4.66, 6.23, 8.52]]}, "run_times": ["relaxations with the learned potential PET-MAD, and not DFT, 4 runs (198 atoms): 35 to 62 s each on 4 vCPUs (AMD EPYC, Intel Xeon).", "PBEsol relaxation, in VASP, 4 runs (198 atoms): 1,382 to 2,072 s each on 32 vCPUs (AMD EPYC, Intel Xeon).", "r²SCAN single point with optical matrix elements, in VASP, 6 runs (198 atoms): 1,182 to 2,343 s each on 32 vCPUs (AMD EPYC, Intel Xeon).", "PBEsol single point with optical matrix elements, in VASP, 6 runs (198 atoms): 949 to 3,064 s each on 32 vCPUs (AMD EPYC, Intel Xeon).", "LDA single point with optical matrix elements, in VASP, 6 runs (198 atoms): 1,019 to 1,963 s each on 32 vCPUs (AMD EPYC)."]}